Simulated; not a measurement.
{"formula": "AgIn2", "space_group": "Fm-3m", "property": "optical response and colour of a metal", "method": {"name": "r²SCAN", "program": "dft", "known_error": "In our tests on 21 metals, its reflectance near 633 nm missed the measured one by 4 percentage points in the median, but by 19 to 28 in copper, TiN and AuAl₂, and in an earlier test by 38 in VN."}, "notes": ["The spectrum is that of independent particles, without local fields or spin–orbit coupling. The free electrons' damping isn't calculated, but taken as 0.1 eV. The transitions between bands are smeared by 0.1 eV, and their lifetimes, which would smooth peaks and dips, are left out.", "A reflectance is a flat surface's at normal incidence, and the colour is that of its mirror reflection in daylight. They and ε are means over polarisations. The film is free-standing and has that mean ε, and the sunlight is AM1.5G. The sphere is far smaller than the wavelength, and a value for a range is a mean over photon energy.", "r²SCAN puts the filled d bands of Ag too high, so any transitions from them begin too low, in a true metal by some tenths of an eV.", "The lowest plasmon is taken as the first energy at which ε₁ rises through zero with an ε₂ under 2, or under 5 if that zero is sharp. The strongest peak of energy loss can lie far higher. Over 8 eV ε₁ often grazes zero, so the plasmon can be many eV wide, and another zero could have counted. Its energy hasn't been tested against measurement."], "structure": {"cell": {"a": 6.616}, "sites": [["Ag", "4a", 0, 0, 0], ["In", "8c", 0.25, 0.25, 0.25]], "relaxed_in": "r²SCAN", "starting_structure": "a calculated one from the Alexandria database"}, "values": {"unscreened_plasma_energy_of_free_electrons_eV": 8.15, "lowest_plasmon_eV": 9.98, "interband_onset_eV": null, "reflectance_percent": {"450 nm": 86, "550 nm": 86, "633 nm": 85, "650 nm": 84}, "permittivity_at_633_nm": {"ε1": -36, "ε2": 23}, "interband_ε2": {"0.5 eV": 24, "0.75 eV": 29, "1 eV": 22, "1.25 eV": 27, "1.5 eV": 40, "2 eV": 20, "3 eV": 3.6, "5 eV": 2.4}, "plasmonic_quality_−ε1/ε2_at_633_nm": 1.6, "colour_CIELAB": {"L*": 94, "a*": 0, "b*": -1, "C*": 1}, "sunlight_absorbed_by_an_opaque_piece_percent": 18, "daylight_through_a_10_nm_film_percent": 17, "absorption_of_a_small_sphere_in_water_um2_per_um3": {"400 to 700 nm": 6.5, "700 to 1350 nm": 2.9}, "mean_interband_ε2_from_800_to_2500_nm": 28}, "ground_state": {"method": "r²SCAN", "program": "dft", "energy_above_hull_meV_per_atom": 0, "magnetic_order": "none"}, "notes_on_the_results": {"notes": ["With the transitions between bands, the lowest plasmon lies at 9.98 eV, where the mean ε₁ rises through zero and ε₂, with the free electrons' part, is 0.87.", "Up to 8 eV, the mean ε₂ of the transitions between bands has local peaks of 54 at 1.6 eV, 4.5 at 3.5 eV and 3.1 at 4.6 eV. It is already over 1 at 0.3 eV, the lowest energy that is looked at, so no onset is given. A clear window, in which it stays under 1 just above the plasmon, is looked for only where the plasmon lies under 5 eV.", "Between 0.5 and 5 eV, a small sphere of it in water absorbs with its most prominent peak at 1.40 eV, where its cross-section for each volume is 4.3 μm² per μm³ and ε is −12 + 33i. By 5 eV that cross-section has risen further, to 218. The sphere's plasmon needs ε₁ near −3.5 and a small ε₂."]}, "run_times": {"this_property": ["r²SCAN single point with independent-particle optics (3 atoms, 9×9×9 k-mesh, 45 bands, k·p interpolation between the k-points): 20 s on 4 vCPUs (Intel Xeon)."]}}